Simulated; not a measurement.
{"formula": "Ba3BiI3", "space_group": "Pm-3m", "property": "effective masses", "method": {"name": "r²SCAN+rVV10 without spin–orbit coupling or phonons, as the bare bands' conductivity masses, averaged over each edge's carriers at 300 K", "program": "The DFT code and BoltzTraP2 26.3.1", "known_error": "Without spin–orbit coupling, masses in compounds of Tl, Pb, Bi, Po or At can be far off, and in our tests on two lead chalcogenides were about four times the measured ones or more."}, "notes": ["The distance to the next band is the least at one k-point, among the states within 0.1 eV of the edge.", "Spin–orbit coupling on its heavy atoms can change the masses markedly.", "Spin–orbit coupling splits a degenerate valence top, and in our tests on nine cubic crystals made the holes' density-of-states mass 1.8 times lighter.", "The remaining notes are on the crystal's structure and ground state.", "The ground state's two gaps alone don't show whether spin–orbit coupling has inverted the bands.", "Without spin–orbit coupling, the gap in r²SCAN+rVV10 of a compound of Pb, Bi or Po can be far wider than the real one, as it is in PbTe and Bi₂Te₃.", "With spin–orbit coupling a gap in r²SCAN+rVV10 is usually too narrow, unless the bands are inverted, so it needn't be nearer the real one than the gap without."], "caution": "Some of these results are doubtful; see the notes after them.", "values": {"electron_mass_mₑ": 0.45, "electron_density_of_states_mass_mₑ": 1.1, "effective_density_of_conduction_states_at_300_K_per_cm3": 2.8e+19, "conduction_bottom_at": "Γ", "distance_to_the_next_conduction_band_eV": 0.0, "hole_mass_mₑ": 0.39, "hole_density_of_states_mass_mₑ": 0.78, "effective_density_of_valence_states_at_300_K_per_cm3": 1.7e+19, "valence_top_at": "Γ", "distance_to_the_next_valence_band_eV": 0.0}, "structure": {"cell": {"a": 7.013}, "sites": [["Ba", "3c", 0, 0.5, 0.5], ["Bi", "1b", 0.5, 0.5, 0.5], ["I", "3d", 0.5, 0, 0]], "relaxed_in": "r²SCAN+rVV10", "starting_structure": "a calculated one from the Alexandria database"}, "ground_state": {"method": "r²SCAN+rVV10", "program": "dft", "energy_above_hull_meV_per_atom": 22, "magnetic_order": "none"}, "notes_on_the_results": {"notes": ["Three bands meet at the conduction bottom, to within 5 meV.", "Three bands meet at the valence top, to within 5 meV.", "Spin–orbit coupling may invert these bands, which would make these masses false."]}, "run_times": {"this_property": ["r²SCAN+rVV10 single point with band energies (7 atoms, 108 k-points, bands at 19 k-points): 7 s on 4 vCPUs (AMD EPYC).", "r²SCAN+rVV10 single point with band energies, 5 runs (7 atoms, 108 k-points): from 6 s (bands at 57 k-points) to 11 s (bands at 320 k-points) on 16 vCPUs, summing to 40 s.", "BoltzTraP2, band interpolation and Boltzmann transport (7 atoms, 6 bands, 208 irreducible k-points): 6 s on 4 vCPUs (AMD EPYC).", "Together these used 12 vCPU-minutes."]}}